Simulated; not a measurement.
{"formula": "TiS3", "space_group": "P2_1/m", "property": "an insulator's optical gap, which is its quasiparticle gap less the exciton's binding", "method": {"name": "G₀W₀ with the Wannier–Mott model, starting from the crystal as relaxed in r²SCAN+rVV10", "program": "dft", "as_run": ["Optical gap by G₀W₀, with the Wannier–Mott model in place of the Bethe–Salpeter equation, in the DFT code, from r²SCAN's states on its structure from r²SCAN+rVV10. Spin–orbit coupling, phonons and the ions' screening are left out."], "by_quantity": ["optical gap: G₀W₀ and the Wannier–Mott model, for the lowest exciton, which may be dark or indirect; with the binding by the Wannier–Mott model"], "in_general": "The lowest singlet exciton's binding energy is taken off G₀W₀'s gap from r²SCAN, which copper can make 1 eV too low. Spin–orbit coupling, phonons and the ions' screening are left out. The result missed 45 measured optical gaps above 3 eV by 0.4 eV on average, against HSE06's 0.8. It was 0.3 eV too high in d⁰ and f⁰ oxides under 5 eV, probably partly because our basis is incomplete, and averaged 0.3 too low above 5 eV. The DFT code calculates the quasiparticle levels and solves the equation. Our own scripts extrapolate both in k-points and basis, subtract the binding from the gap, and solve the Wannier–Mott model for an exciton that is too wide.", "caveats": ["No parameter was fitted to measurement, but r²SCAN is G₀W₀'s usual start here because it came nearest to measured gaps in tests, which may have included this crystal."]}, "notes": ["Optical gap by G₀W₀, with the Wannier–Mott model in place of the Bethe–Salpeter equation, in the DFT code, from r²SCAN's states on its structure from r²SCAN+rVV10. Spin–orbit coupling, phonons and the ions' screening are left out."], "caution": "Some of these results are doubtful; see the notes after them.", "structure": {"cell": {"a": 4.996, "b": 3.402, "c": 8.818, "beta": 97.44}, "sites": [["Ti", "2e", 0.2155, 0.25, 0.3476], ["S", "2e", 0.0293, 0.25, 0.822], ["S", "2e", 0.6227, 0.25, 0.8254], ["S", "2e", 0.7381, 0.25, 0.4498]], "relaxed_in": "r²SCAN+rVV10", "starting_structure": "a measured one from the Crystallography Open Database"}, "values": {"optical_gap_by_G₀W₀_and_the_Wannier–Mott_model_in_eV": "1.03 (with the binding by the Wannier–Mott model)", "energy_of_the_lowest_direct_exciton_by_G₀W₀_and_the_Wannier–Mott_model_in_eV": 1.05, "excess_of_the_least_direct_gap_over_the_band_gap_by_G₀W₀_before_the_exciton_in_eV": 0.02, "binding_energy_of_the_exciton_that_the_optical_gap_counts_in_eV": "0.09 (by the Wannier–Mott model)", "band_gap_by_G₀W₀_before_the_exciton_in_eV": 1.12, "is_found_to_have_a_dark_or_weak_lowest_exciton_with_no_bright_line_within_0.4_eV_(counted_as_no_if_its_brightness_isn't_calculated)": false}, "notes_on_the_results": {"notes": ["Band gap by G₀W₀: 1.12 eV, indirect, from Γ to the zone-boundary point k = (0, 0, 0.5). The least direct gap is 1.14 eV, at the zone-boundary point k = (0, 0, 0.5). Other k-points, in another valley or along a flat band, lie so near an edge in energy that whether the gap is direct is too close to tell. Taken at face value, the valence band is 0.02 eV lower at the zone-boundary point k = (0, 0, 0.5) than at Γ. Here k is in the reciprocal axes of the conventional cell.", "The exciton is too wide for the equation's k-meshes, so its binding there isn't settled. The Wannier–Mott model stands in, with r²SCAN's masses and an electronic permittivity of 9.72 by perturbation theory. It gives a binding energy of 0.09 eV. The model is solved variationally, with a hydrogen-like orbit that has its own radius along each axis, since a mean over directions would bind this exciton too weakly. The exciton's brightness isn't calculated.", "Optical gap: 1.03 eV, with a numerical error of about 0.07 eV. The binding energy is taken off the band gap, which lies a little under the least direct one."], "on_the_method": {"caveats": ["The exciton is too wide for the equation's k-meshes, so its binding there isn't settled. The Wannier–Mott model stands in, with r²SCAN's masses and an electronic permittivity of 9.72 by perturbation theory. It gives a binding energy of 0.09 eV."], "uncertainty_of_the_calculation": {"optical gap": "0.07 eV"}}}, "run_times": {"this_calculation": ["G₀W₀@r²SCAN quasiparticle energies with their ground state, 5 runs (8 atoms): from 23 s (4 k-points, 368 bands, 100 eV screening cutoff) to 7.1 min (50 k-points, 368 bands, 100 eV screening cutoff) on 4 vCPUs (Intel Xeon), summing to 16 min.", "G₀W₀@r²SCAN quasiparticle energies with their ground state (8 atoms, 112 k-points, 368 bands, 100 eV screening cutoff): 6.9 min on 16 vCPUs (AMD EPYC).", "r²SCAN+rVV10 single point with band energies (8 atoms, 150 k-points, bands at 53 k-points): 15 s on 4 vCPUs (Intel Xeon).", "r²SCAN single point, 2 runs (8 atoms): 7 s (72 k-points) and 28 s (288 k-points) on 4 vCPUs (Intel Xeon).", "r²SCAN single point with band energies (8 atoms, 150 k-points, bands at 244 k-points): 8 s on 16 vCPUs (AMD EPYC).", "r²SCAN single point with band energies, 5 runs (8 atoms): from 9 s (150 k-points, bands at 11 k-points) to 18 s (288 k-points, bands at 53 k-points) on 4 vCPUs, summing to 65 s.", "r²SCAN DFPT permittivity and Born charges with their ground state (8 atoms, 504 k-points, 2,016-point k-mesh for the field's response in a reduced basis, 2,816-point k-mesh for the sum of the electric susceptibility): 3.1 min on 16 vCPUs (AMD EPYC).", "BSE@r²SCAN singlet and triplet excitons with their ground state and RPA screening, 4 runs (8 atoms, 6 valence and 3 conduction bands, 119 empty bands in the screening, 50 eV screening cutoff): from 8 s (36 k-points) to 60 s (144 k-points) on 16 vCPUs, summing to 2.2 min.", "Together these used 4.5 vCPU-hours."]}}